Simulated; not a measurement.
{"formula": "Ba2YSnO6", "space_group": "Fm-3m", "property": "Mössbauer parameters", "of": {"nucleus": "119Sn"}, "method": {"name": "r²SCAN", "program": "dft", "known_error": "In our tests its isomer shifts missed 27 measured ones by 0.12 mm/s on average, and its splittings were typically a quarter off, and too large for tin(II)."}, "notes": ["The parameters are for atoms at rest. Velocities are for the γ ray of 23.87 keV.", "The hyperfine field rests on the calculated magnetic order, leaves out its orbital and dipolar parts, and isn't given as a value. At Sb in Pd₂MnSb it was 15% too large (Phys. Rev. C 13, OSTI 7362589).", "The isomer shift is against CaSnO₃ or SnO₂, from the density at the nucleus by a straight line that is fitted to the measured shifts of 27 sites. How well it ranks similar crystals hasn't been tested.", "The values leave out spin–orbit coupling.", "The remaining notes are on the crystal's structure and ground state.", "r²SCAN can give a metal moments that are too large, or that the real one lacks, and can choose the wrong order."], "caution": "The crystal's structure or ground state is in some doubt; see the notes after the results.", "structure": {"cell": {"a": 8.544}, "sites": [["Ba", "8c", 0.25, 0.25, 0.25], ["Y", "4a", 0, 0, 0], ["Sn", "4b", 0.5, 0.5, 0.5], ["O", "24e", 0.2596, 0, 0]], "relaxed_in": "r²SCAN", "starting_structure": "a calculated one from the Open Quantum Materials Database"}, "values": {"sites": {"Sn": {"isomer_shift_mm_per_s": 0.06, "quadrupole_splitting_mm_per_s": 0, "contact_hyperfine_field_T": null}}}, "ground_state": {"method": "r²SCAN", "program": "dft", "energy_above_hull_meV_per_atom": 59, "magnetic_order": "ferromagnetic"}, "notes_on_the_results": {"notes": ["At Sn the calculation gives a contact hyperfine field of −10.7 T, counted as positive along the crystal's net spin moment.", "By Löwdin's projections, Sn's valence shell holds 0.77 s and 1.52 p electrons. These counts move charge from anions to cations, so they compare only between sites with like neighbours, and to about 0.03 electron. In a few test crystals an s electron was worth about +3.6 mm/s of shift, and a p electron −0.4.", "The remaining notes are on the crystal's structure and ground state.", "The crystal's carriers and moments are those of holes in its anions' p bands. A functional without exact exchange spreads such holes too far, and so can a hybrid on the same symmetric structure. A real crystal would probably trap them, on single anions or in bonds between two, and not be a magnetic metal."]}, "run_times": {"this_property": ["r²SCAN single point with electric field gradients, 2 runs (10 atoms, spin-polarised): 17 s (11×11×11 k-mesh) and 24 s (14×14×14 k-mesh) on 16 vCPUs (AMD EPYC).", "r²SCAN single point (10 atoms, 8×8×8 k-mesh, spin-polarised): 28 s on 4 vCPUs (AMD EPYC).", "Together these used 13 vCPU-minutes."]}}